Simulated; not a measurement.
{"formula": "Sb4(P2Se6)3", "space_group": "P2_1/c", "property": "point defect", "of": {"defect": "interstitial H"}, "method": {"name": "HSE06 supercell at one k-point, with the atoms held where r²SCAN+rVV10 left them after a search in PBEsol, and corrected for its size", "program": "VASP 6.6.1, with our DFT code for the band gap and the permittivities, and pydefect 0.10.1 for the correction", "known_error": "This sort of defect wasn't checked systematically, but donors' levels deeper than 0.1 eV were 0.3 eV from measured ones on average, and anion vacancies' 0.5 eV."}, "notes": ["Charges from +1 to −1 were calculated, in a supercell of 112 atoms whose images lie 12.1 Å apart. There, at one mean-value k-point, away from Γ, VASP relaxed 14 defect structures with PBEsol, and then, with r²SCAN+rVV10, the best at each charge that the defect held. A relaxation stops, often at its first step in the second functional, once it is predicted to gain under 4 meV more in the first or 8 meV in the second, and that gain is counted. One that runs out of steps may have up to 50 meV left. The size correction (after Kumagai and Oba) uses a static permittivity of 13 to 50 by axis.", "Only its likeliest places were calculated, so a lower one may have been missed. Only the nearest neighbours are listed, so longer bonds may be left out.", "The remaining notes are on the crystal's structure and ground state.", "The gap in r²SCAN+rVV10 is typically 20 to 30% too narrow, by our tests."], "values": {"host_band_gap_eV": 2.07, "stable_charges": [1, -1], "transition_levels": [{"charges": "+1/-1", "above_valence_band_eV": 1.33, "below_conduction_band_eV": 0.74}]}, "structure": {"cell": {"a": 9.553, "b": 7.49, "c": 22.884, "beta": 113.64}, "sites": [["Sb", "4e", 0.0531, 0.0906, 0.343], ["Sb", "4e", 0.3896, 0.2129, 0.6422], ["P", "4e", 0.0752, 0.0704, 0.1439], ["P", "4e", 0.2472, 0.6491, 0.6856], ["P", "4e", 0.4229, 0.5477, 0.9513], ["Se", "4e", 0.1255, 0.1526, 0.0608], ["Se", "4e", 0.1483, 0.0537, 0.8811], ["Se", "4e", 0.1491, 0.2258, 0.7176], ["Se", "4e", 0.1578, 0.6498, 0.1077], ["Se", "4e", 0.1985, 0.5766, 0.9575], ["Se", "4e", 0.2242, 0.7487, 0.2698], ["Se", "4e", 0.4327, 0.1423, 0.3829], ["Se", "4e", 0.4739, 0.5356, 0.7025], ["Se", "4e", 0.4823, 0.1834, 0.053]], "relaxed_in": "r²SCAN+rVV10", "starting_structure": "a calculated one from the Materials Project"}, "ground_state": {"method": "r²SCAN+rVV10", "program": "our DFT code", "energy_above_hull_meV_per_atom": 0, "magnetic_order": "none"}, "notes_on_the_results": {"notes": ["VASP then ran HSE06 on four of the defect's structures and on the perfect cell, with the atoms held. Those are the states that were stable in r²SCAN or might become so, and the hybrid hasn't tested any other charge. The valence-band top is the perfect cell's highest level, moved by r²SCAN's step from its k-point to the true top, and the gap of 2.1 eV is HSE06's by our DFT code. These values leave out spin–orbit coupling, which narrows the ground state's gap by 0.04 eV.", "As the Fermi level rises through the gap, the defect's charge goes from +1 to −1. (+1/−1) lies 1.33 eV above the valence-band top and 0.74 eV below the conduction-band bottom. It takes more than one electron at once (negative U), and there the charge 0 lies 0.68 eV higher.", "Counting from the valence-band top, the study from r²SCAN+rVV10's energies, in the same gap, has (+1/−1) at 1.26 eV.", "At a charge of +1, it has 1 Se at 1.52 Å. At a charge of −1, it has 1 Se at 1.46 Å, and one Se atom has moved 0.9 Å towards it."]}, "run_times": {"this_property": ["Our DFT code, r²SCAN single point, 2 runs (56 atoms): 18 s (9 k-points) and 47 s (32 k-points) on 16 vCPUs (AMD EPYC).", "Our DFT code, r²SCAN single point with band energies, 4 runs (56 atoms): from 33 s (18 k-points, bands at 4 k-points) to 1.9 min (9 k-points, bands at 32 k-points) on 16 vCPUs, summing to 4.7 min.", "Our DFT code, HSE06 single point with band energies (56 atoms, 4 k-points, bands at 3 k-points): 2.7 h on 32 vCPUs (AMD EPYC).", "Our DFT code, r²SCAN DFPT Γ-point phonons, permittivity and Born charges with their ground state (56 atoms, 12 k-points, 24-point k-mesh for the density and further k-points of its own for the field's response): 22 min on 16 vCPUs (AMD EPYC).", "Our DFT code, r²SCAN DFPT Γ-point phonons with their ground state (56 atoms, 40 k-points): 34 min on 16 vCPUs (AMD EPYC).", "pydefect, finite-size charge corrections, 34 runs: 2 to 8 s each on 4 vCPUs, summing to 2.3 min.", "Its runs, timed or not, include those on the perfect crystal, and the semilocal search for the defect's structures."]}}